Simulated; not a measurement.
{"formula": "Pr6Fe13Hg", "space_group": "I4/mcm", "property": "orbital make-up of the electronic states", "method": {"name": "r²SCAN, with Löwdin's projections of the states", "program": "our DFT code", "known_error": "In our tests on 61 crystals, our DFT code and VASP agreed within 0.05 eV on a centre and 1 point on a share nine times in ten, but another choice of orbitals often changes a share by 10 to 60% of itself, and typically moves a centre by 0.1 eV, or by 0.3 for an early metal's d and 0.7 for a metal's p."}, "notes": ["Our DFT code projects the states on free atoms' orbitals, made orthogonal by Löwdin's method, and our own script averages over energy, so counts and shares are approximate.", "A shell's centre is the mean energy of the middle 80% of its filled states, over all its element's atoms, and its marks are the means around their 10% and 90% points. Its count includes its share of the bonds, so a formally empty shell has one too.", "Energies are from the Fermi level, and states are counted down to −12 eV, or −17 for Pr 5d and Hg 5d. A shell may have gaps between its marks, so its centre is a mean and needn't be a level. Weight in a distant band can pull a mark far out, and the centre too.", "Densities of states are of both spins, and are converged to about 5%, except beside narrow peaks and in dips. Those at the Fermi level are averaged over about 0.1 eV, so beside a steep edge they take in its tail.", "The rest of the states lies in shells that aren't named, such as most elements' outer s, or in no orbital, as between the atoms. Most metals' empty p shells aren't projected on, so their neighbours' counts and shares take in part of that weight.", "The d shell of Pr is wide enough to take in part of the neighbours' states, so its weight in the filled states and at the Fermi level can be too high.", "These states are calculated without spin–orbit coupling, which would split Hg 5d.", "The remaining notes are on the crystal's structure and ground state.", "Pr is calculated as trivalent, with its 4f electrons held in the core, so their moment and levels are left out. Its PAW file is pslibrary's, regenerated with an added f projector that was set by agreement with VASP.", "r²SCAN puts the magnetic metals Cr, Fe and Co too low in energy beside many of their compounds, so one that has been made can seem unstable, most of all where that element is among its competing phases.", "The ground state's values with spin–orbit coupling are our DFT code's without it, plus the changes that VASP finds in r²SCAN, since our DFT code can't add it with our PAW files that hold 4f electrons in the core.", "r²SCAN can give a metal moments that are too large, or that the real one lacks, and can choose the wrong order."], "caution": "The crystal's structure or ground state is in some doubt; see the notes after the results.", "values": {"filled_shells": {"Pr 5d": {"electrons_per_atom": 2.4, "centre_eV": -1.36, "lower_mark_eV": -4.0, "upper_mark_eV": -0.2}, "Fe 3d": {"electrons_per_atom": 6.7, "centre_eV": -2.5, "lower_mark_eV": -4.4, "upper_mark_eV": -0.8}, "Hg 5d": {"electrons_per_atom": 9.8, "centre_eV": -7.43, "lower_mark_eV": -7.5, "upper_mark_eV": -7.4}}, "states_at_the_fermi_level_per_eV_per_atom": 0.77, "mean_states_per_eV_per_atom_in_ranges_from_the_fermi_level": {"−1.5 to 0 eV": 1.27, "−0.3 to 0 eV": 0.82, "0 to 0.3 eV": 0.79, "0 to 1.5 eV": 0.91}, "shares_at_the_fermi_level_percent": {"Fe 3d": 44, "Pr 5d": 36, "the rest": 20}, "states_at_the_fermi_level_per_eV_per_atom_of_its_element": {"Pr 5d": 0.93, "Fe 3d": 0.52, "Hg 5d": 0.019}}, "structure": {"cell": {"a": 8.124, "c": 23.705}, "sites": [["Pr", "8f", 0, 0, 0.1082], ["Pr", "16l", 0.1614, 0.6614, 0.1872], ["Fe", "4d", 0, 0.5, 0], ["Fe", "16k", 0.0674, 0.2078, 0], ["Fe", "16l", 0.1136, 0.6136, 0.4088], ["Fe", "16l", 0.1778, 0.6778, 0.0576], ["Hg", "4a", 0, 0, 0.25]], "relaxed_in": "r²SCAN", "starting_structure": "a calculated one from the Materials Project"}, "ground_state": {"method": "r²SCAN", "program": "our DFT code", "energy_above_hull_meV_per_atom": 34, "magnetic_order_without_4f_moments": "ferromagnetic", "kind_of_order_is_decided_in_this_method": false}, "notes_on_the_results": {"notes": ["Within 1.5 eV of the Fermi level the density of states, per eV and atom and averaged over about 0.1 eV, is highest (1.80) at −1.40 eV. Within 1.5 eV of the Fermi level it is lowest (0.59) at +0.40 eV.", "The remaining notes are on the crystal's structure and ground state.", "The magnetic order is undecided, since the lowest states are too close to rank with confidence."]}, "run_times": {"this_property": ["Our DFT code, r²SCAN single point with density of states (40 atoms, 5×5×5 k-mesh, 9×9×9 k-mesh for the density of states, spin-polarised): 16 min on 16 vCPUs (Intel Xeon)."]}}